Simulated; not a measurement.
{"material": "amorphous Hf₀.₆Al₀.₄O₁.₈ on monolayer MoTe₂", "family": "amorphous insulators on monolayer channels", "design": {"channel": "MoTe2", "host": "Hf", "guest": "Al", "share": 0.4, "nitrogen": 0}, "what": "one periodic stack of amorphous Hf₀.₆Al₀.₄O₁.₈ and monolayer MoTe₂, with two interfaces", "formula": "Al20Hf30Mo12H8O94Te24", "method": "A stack is periodic, with one perfect trigonal prismatic sheet of 12 formula units between the two faces of a film of the insulator. The film was melted and quenched alone by the learned potential PET-MAD, with every mass set to 25 u, and four hydrogens on each face, which extra anions balance (two H₂O in an oxide). Restraints kept it within 21 Å, the anions apart, and each hydrogen on an anion near its face. That potential, with D3's dispersion, laid the sheet on the film and set the stack's height. Then r²SCAN+rVV10 relaxed its atoms for up to about eight steps at Γ, and r²SCAN at one other k-point lined up the sheet and the film's middle by the potentials at their atoms. The insulator's edges are medians over 6 cells of the glass alone, which PET-MAD quenched and r²SCAN relaxed. They are from PBE0 with 1/ε∞ of exact exchange, in one snapshot of PET-MAD's zero-point and 300 K vibrations. The sheet is cut from the 2H crystal, as r²SCAN+rVV10 relaxes that. Its edges are the free sheet's in HSE06, each moved as spin–orbit coupling moves r²SCAN's. The code is our DFT code, but for the crystal, the spin–orbit shifts and the glass's ε∞, which are VASP's.", "check_against_measurements": {"summary": "This method failed its check, against 20 barriers for holes by photoemission on MoS₂ and WS₂ of one or more layers. A change of insulator was 1.31 eV off (root mean square), where 0.5 was allowed and predicting no change gives 1.28. The values were 1.0 eV off, and the worst, one each of TiO₂ and ZnO, 2.5 eV. Three changes of channel on silica were 0.95 eV off, against 0.57. Six conduction edges by internal photoemission were from 0.4 eV too low to 1.4 eV too high. These figures are from before hydrogen was tethered to the anions in the melt. The channel's gap, which the barrier for electrons subtracts, is unchecked, as are the density, the permittivity and the bonds.", "properties": {}}, "caveats": ["The barriers rest on the dipoles of the film's faces, which the potential and the assumed amount of hydrogen set, and the standard errors leave that out. The potential feels no long-range field, and nothing keeps a film unpolarised. So a stack's barriers are for the film's middle, between faces whose own can differ by 2 eV. An insulator that is grown on a sheet may meet it quite differently, and its screening of the sheet's gap isn't included.", "A stack has a gap if r²SCAN gives it over 0.3 eV at its one k-point. The others are averaged in, and the mean is unsound if they are the majority.", "By our own rule, a cell is partly crystallised if its cations' strongest Bragg peak is over half a perfect crystal's. Glassy ones have 0.15 to 0.4 of it, and some lie between.", "The hybrid's gaps of these glasses can miss those of real films by about 2 eV either way. Silica's is 9.9 eV against a measured 8.9 (Afanas'ev and Stesmans, 2000).", "The quick quench leaves defects in some films, such as molecules of water, or silicon with under four anions."], "this_stack": {"electron_barrier_ev": 1.814, "hole_barrier_ev": 3.398, "r2scan_gap_at_one_k_point_ev": 1.509}, "mean_of_all_stacks": {"electron_barrier_ev": 1.986, "hole_barrier_ev": 3.224, "percent_with_a_gap": 100.0}, "partly_crystallised": false, "strongest_bragg_peak_of_the_cations": 0.19, "closest_pair_across_without_hydrogen": {"atoms": "Te–O", "angstrom": 3.01}, "hydrogens_on_no_anion": 0, "oxygens_with_two_or_more_hydrogens": 0, "quench_ps": 14.1, "structure_from_learned_potential": {"lattice_angstrom": [[12.271, 0.0, 0.0], [-6.135, 10.627, 0.0], [0.0, 0.0, 24.283]], "sites_fractional": [["Mo", 0.1826, 0.6748, 0.0687], ["Te", 0.8485, 0.3409, 0.9941], ["Te", 0.8494, 0.3414, 0.1423], ["Mo", 0.3494, 0.0086, 0.069], ["Te", 0.0159, 0.6747, 0.9947], ["Te", 0.015, 0.6731, 0.1426], ["Mo", 0.1817, 0.174, 0.068], ["Te", 0.8492, 0.8415, 0.9951], ["Te", 0.8492, 0.8425, 0.143], ["Mo", 0.3497, 0.5084, 0.068], ["Te", 0.0151, 0.1744, 0.9939], ["Te", 0.0162, 0.1756, 0.1422], ["Mo", 0.5159, 0.8415, 0.0688], ["Te", 0.1823, 0.508, 0.9947], ["Te", 0.1827, 0.5078, 0.1419], ["Mo", 0.515, 0.3404, 0.0676], ["Te", 0.1822, 0.0067, 0.9947], ["Te", 0.1827, 0.0086, 0.1426], ["Mo", 0.683, 0.6758, 0.0691], ["Te", 0.3482, 0.3405, 0.9938], ["Te", 0.3483, 0.3409, 0.1414], ["Mo", 0.8493, 0.0088, 0.0687], ["Te", 0.5181, 0.6754, 0.9951], ["Te", 0.5149, 0.6744, 0.1426], ["Mo", 0.682, 0.1753, 0.0685], ["Te", 0.3493, 0.8417, 0.9949], ["Te", 0.3491, 0.8413, 0.1426], ["Mo", 0.8488, 0.5073, 0.0681], ["Te", 0.5146, 0.1731, 0.994], ["Te", 0.5162, 0.1755, 0.1426], ["Mo", 0.0157, 0.8411, 0.0691], ["Te", 0.6824, 0.5087, 0.9944], ["Te", 0.6814, 0.508, 0.1411], ["Mo", 0.0153, 0.3413, 0.0682], ["Te", 0.6827, 0.0088, 0.9949], ["Te", 0.6822, 0.0086, 0.1424], ["Hf", 0.4804, 0.6988, 0.8306], ["O", 0.5273, 0.5668, 0.8275], ["Hf", 0.1203, 0.356, 0.3394], ["Al", 0.9404, 0.9017, 0.4316], ["O", 0.2978, 0.7594, 0.3411], ["Hf", 0.8231, 0.4701, 0.6039], ["O", 0.6542, 0.56, 0.3043], ["O", 0.4312, 0.4309, 0.5873], ["Hf", 0.0928, 0.6259, 0.341], ["Al", 0.9149, 0.2864, 0.7829], ["O", 0.1323, 0.2431, 0.6968], ["O", 0.2343, 0.1999, 0.5682], ["O", 0.6943, 0.9997, 0.7084], ["O", 0.4775, 0.2699, 0.7746], ["O", 0.732, 0.3097, 0.366], ["O", 0.3729, 0.8797, 0.4446], ["Al", 0.9526, 0.6368, 0.469], ["O", 0.1974, 0.5145, 0.5115], ["O", 0.5901, 0.8217, 0.7712], ["Al", 0.1132, 0.1822, 0.5242], ["O", 0.439, 0.8149, 0.6892], ["O", 0.6087, 0.1452, 0.7373], ["O", 0.6012, 0.643, 0.7159], ["Al", 0.2463, 0.4398, 0.4455], ["O", 0.4521, 0.0856, 0.3603], ["O", 0.5997, 0.6063, 0.4107], ["O", 0.1515, 0.7058, 0.7537], ["O", 0.9536, 0.5755, 0.5363], ["O", 0.9684, 0.7946, 0.4794], ["Al", 0.8589, 0.9827, 0.6097], ["O", 0.8148, 0.4983, 0.4414], ["O", 0.2106, 0.7529, 0.5189], ["O", 0.9733, 0.9404, 0.593], ["O", 0.3462, 0.2058, 0.4437], ["O", 0.5392, 0.7916, 0.4447], ["Hf", 0.3364, 0.0646, 0.6105], ["Hf", 0.5842, 0.1504, 0.5422], ["Al", 0.9735, 0.79, 0.3293], ["O", 0.6961, 0.9412, 0.3422], ["O", 0.0071, 0.4389, 0.5999], ["O", 0.9087, 0.3484, 0.4936], ["Al", 0.2891, 0.9182, 0.4999], ["O", 0.0366, 0.7825, 0.5898], ["Hf", 0.2816, 0.2792, 0.6456], ["O", 0.9345, 0.4384, 0.7905], ["O", 0.1322, 0.469, 0.7116], ["Hf", 0.6348, 0.0098, 0.7902], ["Hf", 0.7408, 0.4688, 0.3251], ["O", 0.4346, 0.7397, 0.541], ["Hf", 0.3359, 0.7138, 0.4724], ["Hf", 0.6065, 0.8049, 0.6887], ["O", 0.7153, 0.377, 0.2572], ["O", 0.1285, 0.0811, 0.7786], ["O", 0.8211, 0.9463, 0.4298], ["O", 0.2048, 0.3913, 0.6115], ["O", 0.4276, 0.2406, 0.6519], ["O", 0.3933, 0.3805, 0.2795], ["O", 0.9596, 0.1477, 0.3394], ["O", 0.6185, 0.4482, 0.7092], ["O", 0.7558, 0.1885, 0.5765], ["O", 0.8692, 0.7915, 0.3769], ["Hf", 0.8919, 0.3638, 0.4107], ["Al", 0.5669, 0.5863, 0.4806], ["O", 0.2925, 0.3648, 0.7839], ["Al", 0.5672, 0.2281, 0.3884], ["Hf", 0.4224, 0.096, 0.8065], ["O", 0.0148, 0.853, 0.7083], ["O", 0.6054, 0.2368, 0.4604], ["Hf", 0.0243, 0.5436, 0.7286], ["O", 0.9744, 0.6003, 0.6575], ["Al", 0.6795, 0.3975, 0.4807], ["O", 0.2905, 0.8878, 0.6458], ["O", 0.4419, 0.1936, 0.5473], ["Hf", 0.912, 0.7803, 0.6451], ["O", 0.0646, 0.0341, 0.4891], ["O", 0.2951, 0.4094, 0.3746], ["Al", 0.3421, 0.6413, 0.3432], ["O", 0.5617, 0.3666, 0.369], ["Hf", 0.3112, 0.9198, 0.3743], ["Al", 0.0445, 0.3995, 0.5338], ["O", 0.1647, 0.2248, 0.2958], ["Hf", 0.3878, 0.309, 0.5113], ["O", 0.303, 0.076, 0.8633], ["O", 0.3743, 0.681, 0.8981], ["O", 0.2152, 0.9766, 0.545], ["Hf", 0.4929, 0.4825, 0.3463], ["O", 0.7801, 0.8445, 0.6517], ["O", 0.6377, 0.0336, 0.4991], ["Hf", 0.6462, 0.7868, 0.384], ["O", 0.0527, 0.6182, 0.4193], ["O", 0.6985, 0.362, 0.5489], ["Hf", 0.5717, 0.2679, 0.6982], ["O", 0.0703, 0.3098, 0.795], ["O", 0.8233, 0.1747, 0.4215], ["O", 0.2613, 0.6547, 0.6119], ["Hf", 0.6298, 0.8605, 0.523], ["O", 0.5697, 0.4456, 0.4911], ["O", 0.6047, 0.9056, 0.6052], ["O", 0.3218, 0.6092, 0.7889], ["Hf", 0.7286, 0.1465, 0.6622], ["O", 0.2028, 0.535, 0.3077], ["Al", 0.0493, 0.9013, 0.5399], ["O", 0.998, 0.9314, 0.2856], ["O", 0.2918, 0.595, 0.4125], ["Al", 0.0516, 0.079, 0.3234], ["Hf", 0.3115, 0.8455, 0.7299], ["O", 0.0796, 0.0259, 0.3861], ["Al", 0.1453, 0.225, 0.7703], ["O", 0.7433, 0.3381, 0.6606], ["Hf", 0.1047, 0.661, 0.5884], ["O", 0.4009, 0.4315, 0.6915], ["O", 0.4006, 0.5185, 0.4927], ["O", 0.4974, 0.6548, 0.6268], ["O", 0.9817, 0.43, 0.3381], ["O", 0.2064, 0.079, 0.6607], ["Al", 0.8209, 0.0576, 0.3788], ["O", 0.9264, 0.6261, 0.3154], ["O", 0.0115, 0.2374, 0.5416], ["O", 0.5431, 0.1168, 0.6305], ["O", 0.5758, 0.1171, 0.8505], ["O", 0.8923, 0.2789, 0.7078], ["Al", 0.1971, 0.0797, 0.4381], ["O", 0.4183, 0.971, 0.5502], ["O", 0.2868, 0.9955, 0.7459], ["Hf", 0.8249, 0.1497, 0.507], ["Al", 0.147, 0.9989, 0.7245], ["O", 0.6578, 0.7156, 0.5215], ["Hf", 0.0347, 0.3104, 0.6548], ["O", 0.8018, 0.1475, 0.811], ["O", 0.4316, 0.9307, 0.7915], ["O", 0.8137, 0.9914, 0.5413], ["O", 0.8951, 0.128, 0.6387], ["O", 0.0798, 0.3663, 0.4166], ["Hf", 0.4138, 0.8374, 0.6089], ["O", 0.4925, 0.6656, 0.3341], ["Al", 0.2152, 0.4565, 0.7717], ["O", 0.1306, 0.8236, 0.3381], ["Hf", 0.3482, 0.5466, 0.5762], ["O", 0.2166, 0.2979, 0.4798], ["O", 0.5951, 0.8914, 0.8629], ["O", 0.2245, 0.9526, 0.4389], ["Hf", 0.4857, 0.4488, 0.7654], ["Hf", 0.5716, 0.5404, 0.6479], ["O", 0.7592, 0.5929, 0.6206], ["H", 0.2584, 0.2725, 0.2867], ["H", 0.437, 0.3784, 0.247], ["H", 0.6854, 0.4036, 0.2261], ["H", 0.9649, 0.9199, 0.2485], ["H", 0.5639, 0.9147, 0.8944], ["H", 0.2244, 0.067, 0.8497], ["H", 0.6511, 0.1956, 0.8581], ["H", 0.287, 0.6463, 0.8889]]}, "structure_after_r2scan": {"lattice_angstrom": [[12.271, 0.0, 0.0], [-6.135, 10.627, 0.0], [0.0, 0.0, 24.283]], "sites_fractional": [["Mo", 0.201, 0.6964, 0.0687], ["Te", 0.8676, 0.3607, 0.9943], ["Te", 0.8681, 0.3607, 0.1438], ["Mo", 0.3692, 0.0282, 0.0686], ["Te", 0.0347, 0.6948, 0.9943], ["Te", 0.035, 0.6934, 0.144], ["Mo", 0.1989, 0.1949, 0.0684], ["Te", 0.8683, 0.8618, 0.995], ["Te", 0.8682, 0.8619, 0.1436], ["Mo", 0.3707, 0.5294, 0.0675], ["Te", 0.0331, 0.1936, 0.9939], ["Te", 0.0345, 0.1944, 0.144], ["Mo", 0.5326, 0.8586, 0.0685], ["Te", 0.1985, 0.5257, 0.9959], ["Te", 0.2018, 0.5276, 0.1416], ["Mo", 0.5321, 0.3577, 0.0673], ["Te", 0.1991, 0.026, 0.9956], ["Te", 0.2013, 0.0283, 0.1423], ["Mo", 0.7011, 0.6975, 0.0693], ["Te", 0.3665, 0.3603, 0.9932], ["Te", 0.3678, 0.3613, 0.1405], ["Mo", 0.8703, 0.0289, 0.0694], ["Te", 0.5374, 0.6954, 0.9939], ["Te", 0.5333, 0.6942, 0.1435], ["Mo", 0.7004, 0.1972, 0.069], ["Te", 0.3677, 0.8617, 0.994], ["Te", 0.368, 0.8613, 0.1429], ["Mo", 0.8711, 0.5278, 0.0689], ["Te", 0.5338, 0.1932, 0.9934], ["Te", 0.533, 0.1941, 0.143], ["Mo", 0.0325, 0.8582, 0.0696], ["Te", 0.7024, 0.529, 0.9954], ["Te", 0.7001, 0.5273, 0.14], ["Mo", 0.0313, 0.3573, 0.0691], ["Te", 0.7022, 0.0293, 0.9961], ["Te", 0.7003, 0.0281, 0.1422], ["Hf", 0.4768, 0.6929, 0.8312], ["O", 0.5228, 0.5603, 0.827], ["Hf", 0.1163, 0.349, 0.3403], ["Al", 0.9329, 0.8955, 0.4311], ["O", 0.291, 0.753, 0.3376], ["Hf", 0.82, 0.4617, 0.6033], ["O", 0.649, 0.5592, 0.3059], ["O", 0.4252, 0.4283, 0.5851], ["Hf", 0.0878, 0.619, 0.3406], ["Al", 0.9095, 0.2823, 0.7824], ["O", 0.1269, 0.2386, 0.6969], ["O", 0.2296, 0.1902, 0.5696], ["O", 0.6929, 0.9945, 0.7097], ["O", 0.473, 0.2638, 0.7732], ["O", 0.7284, 0.3081, 0.3658], ["O", 0.3676, 0.8674, 0.4427], ["Al", 0.9461, 0.6304, 0.4691], ["O", 0.1907, 0.5135, 0.5128], ["O", 0.5858, 0.8151, 0.7716], ["Al", 0.1124, 0.1811, 0.5247], ["O", 0.4377, 0.8138, 0.6894], ["O", 0.6009, 0.1363, 0.7362], ["O", 0.5975, 0.6365, 0.7156], ["Al", 0.2422, 0.4385, 0.4458], ["O", 0.4484, 0.0801, 0.3606], ["O", 0.5958, 0.6015, 0.4113], ["O", 0.1493, 0.7007, 0.7548], ["O", 0.951, 0.5703, 0.5359], ["O", 0.9639, 0.7905, 0.4784], ["Al", 0.8539, 0.9762, 0.6095], ["O", 0.8061, 0.4949, 0.4425], ["O", 0.2077, 0.7464, 0.5182], ["O", 0.9673, 0.9329, 0.5922], ["O", 0.3345, 0.1995, 0.4443], ["O", 0.54, 0.7871, 0.4446], ["Hf", 0.327, 0.0581, 0.6095], ["Hf", 0.5804, 0.1454, 0.5417], ["Al", 0.9675, 0.7842, 0.3296], ["O", 0.6935, 0.9363, 0.3415], ["O", 0.0007, 0.4326, 0.6003], ["O", 0.9037, 0.3443, 0.4937], ["Al", 0.2854, 0.9094, 0.4986], ["O", 0.0331, 0.7777, 0.5887], ["Hf", 0.2764, 0.2749, 0.646], ["O", 0.9267, 0.4334, 0.7893], ["O", 0.1256, 0.4656, 0.7113], ["Hf", 0.6311, 0.004, 0.7911], ["Hf", 0.7345, 0.4667, 0.3247], ["O", 0.4362, 0.7438, 0.5429], ["Hf", 0.3354, 0.7042, 0.4733], ["Hf", 0.6034, 0.8, 0.6897], ["O", 0.7074, 0.3784, 0.2561], ["O", 0.1216, 0.0751, 0.7782], ["O", 0.8163, 0.9433, 0.4308], ["O", 0.2, 0.3866, 0.6118], ["O", 0.4231, 0.2357, 0.65], ["O", 0.3884, 0.3754, 0.2806], ["O", 0.9555, 0.1412, 0.3401], ["O", 0.6127, 0.4413, 0.7074], ["O", 0.7526, 0.1868, 0.5757], ["O", 0.8593, 0.7865, 0.3759], ["Hf", 0.888, 0.3629, 0.4109], ["Al", 0.5603, 0.5862, 0.4808], ["O", 0.2879, 0.3598, 0.7821], ["Al", 0.5638, 0.2239, 0.3877], ["Hf", 0.4191, 0.0909, 0.8062], ["O", 0.0111, 0.8458, 0.7076], ["O", 0.5989, 0.2337, 0.4601], ["Hf", 0.0192, 0.5415, 0.7288], ["O", 0.9709, 0.5966, 0.657], ["Al", 0.6703, 0.3944, 0.4806], ["O", 0.286, 0.8837, 0.6456], ["O", 0.4368, 0.1865, 0.5474], ["Hf", 0.9078, 0.773, 0.6444], ["O", 0.0627, 0.033, 0.489], ["O", 0.2931, 0.4057, 0.3773], ["Al", 0.3361, 0.636, 0.3414], ["O", 0.5556, 0.3614, 0.3697], ["Hf", 0.3088, 0.9125, 0.3733], ["Al", 0.0392, 0.3955, 0.5339], ["O", 0.1626, 0.2185, 0.298], ["Hf", 0.3839, 0.2998, 0.5127], ["O", 0.3024, 0.0739, 0.8633], ["O", 0.3724, 0.6775, 0.8985], ["O", 0.2105, 0.9696, 0.543], ["Hf", 0.4864, 0.4761, 0.3474], ["O", 0.7761, 0.8384, 0.6518], ["O", 0.6347, 0.0303, 0.4984], ["Hf", 0.6445, 0.7804, 0.3818], ["O", 0.0398, 0.6032, 0.4188], ["O", 0.6907, 0.3592, 0.5486], ["Hf", 0.5656, 0.2608, 0.6972], ["O", 0.0662, 0.3069, 0.7941], ["O", 0.8195, 0.172, 0.4211], ["O", 0.2603, 0.6536, 0.6124], ["Hf", 0.6279, 0.8571, 0.5222], ["O", 0.5589, 0.442, 0.4908], ["O", 0.6072, 0.9088, 0.6066], ["O", 0.3208, 0.6048, 0.7876], ["Hf", 0.7217, 0.137, 0.6617], ["O", 0.1988, 0.5256, 0.3068], ["Al", 0.0446, 0.8963, 0.5393], ["O", 0.9937, 0.9243, 0.286], ["O", 0.28, 0.5913, 0.4104], ["Al", 0.0468, 0.0722, 0.3233], ["Hf", 0.3082, 0.8409, 0.7302], ["O", 0.072, 0.0155, 0.3861], ["Al", 0.1392, 0.2196, 0.7706], ["O", 0.7368, 0.3298, 0.6599], ["Hf", 0.1027, 0.6577, 0.588], ["O", 0.398, 0.4271, 0.6902], ["O", 0.3978, 0.5391, 0.4913], ["O", 0.4933, 0.6515, 0.6276], ["O", 0.9793, 0.422, 0.3386], ["O", 0.2018, 0.0742, 0.6618], ["Al", 0.8157, 0.0535, 0.3789], ["O", 0.9209, 0.6205, 0.3161], ["O", 0.0083, 0.2341, 0.5411], ["O", 0.5365, 0.1076, 0.6295], ["O", 0.5721, 0.1112, 0.8499], ["O", 0.8857, 0.2709, 0.7075], ["Al", 0.1902, 0.0684, 0.4378], ["O", 0.4143, 0.9666, 0.5486], ["O", 0.2824, 0.9898, 0.746], ["Hf", 0.8222, 0.146, 0.5066], ["Al", 0.1416, 0.9921, 0.7251], ["O", 0.6572, 0.7128, 0.5223], ["Hf", 0.0288, 0.3047, 0.6549], ["O", 0.7971, 0.1437, 0.8108], ["O", 0.4278, 0.925, 0.7915], ["O", 0.8107, 0.9881, 0.5411], ["O", 0.8902, 0.1221, 0.6377], ["O", 0.077, 0.359, 0.418], ["Hf", 0.4152, 0.8396, 0.6095], ["O", 0.4872, 0.6604, 0.3348], ["Al", 0.2115, 0.4529, 0.7704], ["O", 0.1234, 0.8153, 0.3407], ["Hf", 0.3431, 0.5449, 0.5772], ["O", 0.2226, 0.3085, 0.4866], ["O", 0.5932, 0.8863, 0.8632], ["O", 0.2226, 0.9456, 0.4381], ["Hf", 0.4817, 0.4433, 0.7648], ["Hf", 0.5687, 0.5363, 0.647], ["O", 0.7561, 0.5858, 0.6205], ["H", 0.2557, 0.2674, 0.2878], ["H", 0.4236, 0.3807, 0.2446], ["H", 0.6803, 0.4095, 0.2254], ["H", 0.9641, 0.9132, 0.2481], ["H", 0.5654, 0.9103, 0.8957], ["H", 0.2219, 0.0638, 0.8523], ["H", 0.6463, 0.1873, 0.8613], ["H", 0.2844, 0.6449, 0.8913]]}, "definitions": "The barrier for holes is the channel's valence edge less the insulator's, and that for electrons is the insulator's conduction edge less the channel's. By our own rule, the glass's valence edge passes over one filled level for every 20 anions, which in oxides usually puts it 0.2 to 0.7 eV under the highest, and with nitrogen can put it further. Its conduction edge passes over up to as many empty levels that are spread over fewer than ten atoms.", "run_times": ["r²SCAN and HSE06 on the channel in our DFT code, 2 runs (3 to 12 atoms): 17 to 235 s each on 16 vCPUs (AMD EPYC, Intel Xeon).", "melt, quench and vibrations of the glass with PET-MAD, 6 runs (112 atoms): 1,629 to 2,533 s each on 4 vCPUs (AMD EPYC).", "r²SCAN relaxation of the glass in our DFT code, 6 runs (112 atoms): 223 to 724 s each on 16 vCPUs (AMD EPYC, Intel Xeon).", "levels of the glass in our DFT code, once with HSE06 and twice with dielectric-dependent PBE0, 6 runs (112 atoms): 414 to 774 s each on 16 vCPUs (AMD EPYC, Intel Xeon).", "melt and quench of the film with PET-MAD, 16 runs (152 atoms): 2,379 to 5,106 s each on 4 vCPUs (AMD EPYC).", "relaxation of the sheet on the film with PET-MAD and D3, 16 runs (188 atoms): 574 to 881 s each on 4 vCPUs (AMD EPYC).", "r²SCAN+rVV10 relaxation of the stack in our DFT code, 16 runs (188 atoms): 121 to 443 s each on 16 vCPUs (AMD EPYC, Intel Xeon)."]}